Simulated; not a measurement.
{"formula": "Sn2IF3", "space_group": "C222_1", "property": "phonon spectrum", "method": {"name": "harmonic phonons by finite displacements in r²SCAN", "program": "Our DFT code for the forces and phonopy 4.13 for the interpolation, with our own scripts for the force constants and sums", "known_error": "In our tests of r²SCAN, 11 of 136 crystals with a measured structure had an imaginary mode, and in 7 crystals whose lowest mode was at 20i to 73i cm⁻¹, VASP's lay within 9 cm⁻¹ of it."}, "notes": ["The force constants are from frozen waves at 6 distinct wavevectors, on a superlattice that is at least 8 Å across. One further wave was calculated apart, and the interpolation doesn't use it.", "The LO–TO splitting is from Born charges and ε∞ found by perturbation theory in our DFT code with r²SCAN.", "The optical frequencies at Γ are without the shift of the longitudinal modes.", "The dispersion's lines are in the reciprocal axes of the conventional cell, and run from Γ up to the wave that doubles the primitive cell. A point with * is interpolated, which is least sure for the lowest branches, and can make a real mode imaginary. At ζ = 0 the longitudinal modes have their shift for that direction. On a superlattice under 10 Å across, a low mode with * can be off by half or more, as one was in our test of HfVGe. Here the interpolation may well make the lowest modes too soft.", "Wavevectors q are in the reciprocal axes of the conventional cell. After ≡ comes the shortest equivalent one.", "The values leave out spin–orbit coupling.", "The remaining notes are on the crystal's structure and ground state.", "The gap of a halide in r²SCAN is typically 25 to 35% too narrow, by our tests.", "With spin–orbit coupling a gap in r²SCAN is usually too narrow, so it needn't be nearer the real one than the gap without."], "caution": "Some of these results are doubtful; see the notes after them.", "values": {"has_imaginary_modes": null, "highest_frequency_cm-1": 441, "optical_frequencies_at_gamma_cm-1": [22, 39, 43, 46, 51, 53, 55, 59, 72, 74, 76, 91, 102, 108, 120, 136, 140, 154, 160, 173, 181, 217, 220, 271, 284, 302, 304, 309, 316, 345, 359, 383, 389], "highest_longitudinal_frequency_at_gamma_cm-1": 441, "frequencies_at_zone_boundary_cm-1": {"q = (0, 0, 1/2)": [21, 21, 27, 27, 41, 41, 47, 47, 54, 54, 69, 69, 76, 76, 99, 99, 112, 112, 137, 137, 163, 163, 177, 177, 218, 218, 289, 289, 305, 305, 311, 311, 360, 360, 402, 402], "q = (1, 0, 0) ≡ (0, 1, 0)": [23, 25, 29, 31, 35, 37, 40, 51, 54, 67, 67, 70, 74, 78, 94, 101, 102, 120, 135, 148, 154, 160, 173, 181, 216, 218, 270, 300, 305, 309, 309, 334, 345, 384, 390, 441], "q = (1, 0, 1/2) ≡ (0, 1, 1/2)": [24, 24, 31, 31, 44, 44, 46, 46, 56, 56, 63, 63, 77, 77, 98, 98, 109, 109, 139, 139, 163, 163, 174, 174, 217, 217, 296, 296, 305, 305, 311, 311, 352, 352, 410, 410], "q = (1/2, 1/2, 1/2)": [39, 39, 47, 47, 53, 53, 55, 55, 59, 59, 63, 63, 93, 93, 99, 99, 116, 116, 138, 138, 148, 148, 199, 199, 241, 241, 252, 252, 300, 300, 328, 328, 364, 364, 400, 400], "q = (1/2, 1/2, 0)": [39, 40, 43, 49, 50, 54, 54, 56, 58, 59, 67, 68, 90, 90, 94, 96, 118, 123, 134, 136, 154, 155, 196, 196, 241, 242, 251, 252, 301, 301, 328, 328, 364, 365, 389, 410]}, "dispersion_cm-1": {"(ζ, 0, 0)": {"ζ = 0": [0, 0, 0, 22, 39, 46, 51, 53, 55, 59, 63, 74, 76, 77, 91, 108, 120, 130, 140, 148, 154, 160, 179, 181, 217, 259, 271, 284, 302, 309, 316, 343, 345, 359, 389, 389], "ζ = 1/2*": [38, 41, 43, 49, 51, 53, 54, 56, 58, 59, 63, 71, 89, 91, 93, 96, 118, 122, 133, 136, 153, 156, 196, 197, 241, 242, 251, 251, 301, 301, 328, 328, 363, 365, 392, 406], "ζ = 1": [23, 25, 29, 31, 35, 37, 40, 51, 54, 67, 67, 70, 74, 78, 94, 101, 102, 120, 135, 148, 154, 160, 173, 181, 216, 218, 270, 300, 305, 309, 309, 334, 345, 384, 390, 441]}, "(0, ζ, 0)": {"ζ = 0": [0, 0, 0, 22, 39, 43, 46, 51, 53, 55, 72, 74, 75, 86, 91, 102, 109, 120, 136, 140, 154, 160, 173, 181, 217, 220, 271, 302, 304, 309, 314, 333, 345, 383, 389, 441], "ζ = 1/2*": [14, 17, 21, 27, 38, 41, 42, 51, 56, 57, 70, 74, 74, 82, 93, 102, 105, 120, 136, 144, 154, 160, 173, 181, 216, 219, 271, 301, 304, 309, 312, 333, 345, 383, 391, 441], "ζ = 1": [23, 25, 29, 31, 35, 37, 40, 51, 54, 67, 67, 70, 74, 78, 94, 101, 102, 120, 135, 148, 154, 160, 173, 181, 216, 218, 270, 300, 305, 309, 309, 334, 345, 384, 390, 441]}, "(0, 0, ζ)": {"ζ = 0": [0, 0, 0, 22, 39, 43, 51, 51, 55, 59, 72, 73, 76, 78, 91, 102, 108, 120, 136, 140, 154, 160, 173, 190, 217, 220, 284, 294, 302, 304, 309, 316, 359, 361, 383, 419], "ζ = 1/4*": [12, 15, 21, 24, 36, 44, 49, 52, 52, 58, 70, 71, 77, 77, 94, 105, 105, 118, 136, 139, 158, 162, 174, 186, 217, 219, 285, 292, 303, 304, 309, 314, 359, 360, 389, 414], "ζ = 1/2": [21, 21, 27, 27, 41, 41, 47, 47, 54, 54, 69, 69, 76, 76, 99, 99, 112, 112, 137, 137, 163, 163, 177, 177, 218, 218, 289, 289, 305, 305, 311, 311, 360, 360, 402, 402]}}, "density_of_states": {"bin_width_cm-1": 25, "percent_of_modes": [3, 12, 16, 9, 8, 8, 4, 5, 1, 4, 4, 3, 8, 3, 5, 3, 3, 0], "percent_imaginary": 1.0}, "mean_frequency_cm-1": null, "zero_point_energy_meV_per_atom": null, "vibrational_entropy_J_per_K_mol_atoms": null, "isochoric_heat_capacity_J_per_K_mol_atoms": null}, "structure": {"cell": {"a": 4.418, "b": 14.121, "c": 9.008}, "sites": [["Sn", "8c", 0.0528, 0.141, 0.0382], ["I", "4b", 0, 0.4989, 0.25], ["F", "4b", 0, 0.2068, 0.25], ["F", "8c", -0.0079, 0.2884, 0.9591]], "relaxed_in": "r²SCAN", "starting_structure": "a calculated one from the Materials Project"}, "ground_state": {"method": "r²SCAN", "program": "our DFT code", "energy_above_hull_meV_per_atom": 0, "magnetic_order": "none"}, "notes_on_the_results": {"notes": ["It isn't settled whether any mode is imaginary. Although no mode is imaginary at the wavevectors that were calculated, the interpolation makes 1.0% of the modes between them imaginary, down to 24i cm⁻¹. Calculated directly at q = (1/4, 3/4, 0), where it gave 24i, the lowest mode is 30 cm⁻¹. At its other dips, calculated directly, the lowest mode is 25 cm⁻¹ at q = (1/4, 0, 1/4).", "The zone's boundary is listed only where a wave doubles the cell. The softest mode there has 66% of its kinetic energy on Sn, 21% on I and 13% on F, and moves the atoms mostly along b.", "The sums over the modes don't count as values, since they need every mode to be real, which is in doubt. With every imaginary mode, which is 1.0% of all, taken as a real one of the same size, the sums over the zone give a mean frequency of 164 cm⁻¹, a zero-point energy of 30.5 meV per atom, and at 298 K an entropy of 39.8 and a heat capacity of 23.2 J/(K·mol of atoms). The lowest gap in the spectrum runs from 200 to 216 cm⁻¹."]}, "run_times": {"this_property": ["Our DFT code, r²SCAN single point, 23 runs (12 atoms): from 11 s to 30 s (both of those: 48 k-points) on 4 vCPUs, summing to 6.1 min.", "Our DFT code, r²SCAN single point, 100 runs: from 9 s (24 atoms, 24 k-points) to 1.8 min (96 atoms, 12 k-points) on 16 vCPUs, summing to 49 min.", "Our DFT code, r²SCAN DFPT permittivity and Born charges with their ground state (12 atoms, 45 k-points, further k-points of its own for the field's response): 15 s on 16 vCPUs (AMD EPYC).", "phonopy, phonon spectrum and thermal properties from given force constants (12 atoms): 2 s on 4 vCPUs (AMD EPYC).", "phonopy, phonon density of states from given force constants (12 atoms): 2 s on 4 vCPUs (AMD EPYC).", "phonopy, phonon dispersion from given force constants (12 atoms): 1 s on 4 vCPUs (AMD EPYC).", "Together these used 14 vCPU-hours."]}}